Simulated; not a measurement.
{"formula": "CaMnF6", "space_group": "R-3", "property": "relaxed structure and formation energy", "method": {"name": "r²SCAN+U (U = 1.7 eV on Mn)", "program": "dft", "known_error": "On oxides and halides with a U in our tests, it missed measured formation enthalpies by 0.03 eV per atom and volumes by 1% on average. Its competing phases and elements may have used one too. Put on one zero, their energies agreed within 0.13 meV per atom in nine of ten, but about one magnetic run in fifty ended in another state."}, "notes": ["The hull is built from a list of measured and predicted phases of these elements, in the same method. Most of those were relaxed by a learned potential and then loosely by DFT, which in a few left the potential's cell as it was.", "The energies of the metals with a U, and of O₂, F₂ and Cl₂, each have a shift that is fitted to measured formation enthalpies.", "In our tests on fluorides of Cr and Co, the method favoured the metal's higher valence by about 0.2 eV per metal atom, which bears on the energy above the hull.", "The formation energy is relative to fcc Ca, Mn's fitted energy and F₂'s fitted energy.", "Our list of phases has no other structure of this formula, so none was compared.", "The relaxed crystal is itself among the listed phases, one from the Materials Project.", "In our tests on five chlorides and bromides, the gap in r²SCAN with a U was up to 1.5 eV too narrow. We have tested no fluoride, whose gap may be several eV too narrow.", "r²SCAN+U can choose the wrong magnetic order, or give one to a crystal that really has none."], "caution": "Some of these results are doubtful; see the notes after them.", "values": {"formation_energy_eV_per_atom": -3.214, "energy_above_hull_meV_per_atom": 0, "band_gap_eV": 3.89, "gap_is_direct": true, "least_direct_gap_eV": 3.89, "density_g_per_cm3": 3.13, "volume_Å3_per_atom": 13.86, "magnetic_order": "ferromagnetic", "kind_of_order_is_decided_in_this_method": false, "net_moment_μB_per_formula_unit": 3.0, "dimensions_of_bonding": 3, "is_polar": false, "nearest_neighbours_Å": {"Mn–F": 1.81, "Ca–F": 2.26}, "neighbours": {"Ca": "6 F at 2.26 Å [CaF₆ octahedron]", "Mn": "6 F at 1.81 Å [MnF₆ octahedron]", "F": "1 Mn at 1.81 Å and 1 Ca at 2.26 Å"}, "shortest_distances_of_other_pairs_Å": {"Ca–Mn": 3.82}, "lowest_mixture_of_other_formulas": [{"formula": "CaMn2F10", "space_group": "Pban", "share_of_atoms": 0.812, "formation_energy_eV_per_atom": -2.925, "structure_is_by_analogy": true}, {"formula": "CaF2", "space_group": "Fm-3m", "share_of_atoms": 0.188, "formation_energy_eV_per_atom": -4.259, "structure_is_from": "the Materials Project"}], "energy_above_that_mixture_meV_per_atom": -39}, "measured": ["Measured: density 3.07 g/cm³ (LiSbF6 type, powder, X-ray density)."], "structure": {"cell": {"a": 5.196, "c": 14.225}, "sites": [["Ca", "3a", 0, 0, 0], ["Mn", "3b", 0, 0, 0.5], ["F", "18f", 0.01, 0.2883, 0.5738]], "relaxed_in": "r²SCAN+U (U = 1.7 eV on Mn)", "before_relaxation": {"source": "a calculated one from the Materials Project", "space_group": "R-3", "cell": {"a": 5.241, "c": 14.023}, "sites": [["Ca", "3a", 0, 0, 0], ["Mn", "3b", 0, 0, 0.5], ["F", "18f", 0.0085, 0.2859, 0.5747]]}}, "notes_on_the_results": {"notes": ["DFT reaches this structure both by itself and after a learned potential has taken the relaxation's first steps. No distortion of lower symmetry was looked for, except any that an order of spins or orbitals brings, so the crystal may be unstable against one.", "Another state ties with parallel spins, which are shown by convention.", "The lowest orders that were compared lie within 1 meV per magnetic atom of each other, so in this method the crystal would order only below about 10 K, if at all, unless other pairs of spins couple more strongly.", "Through its 6 F, Ca shares corners with 6 Mn. Through its 6 F, Mn shares corners with 6 Ca.", "The magnetic order is undecided, since the lowest states are too close to rank with confidence.", "The gap depends on the order: in r²SCAN+U and on the same k-points, another state, with opposed spins and no net moment, has a gap that is 0.06 eV wider.", "Occupations of the d shells' natural orbitals, out of 1 for each spin, with U = 1.7 eV on Mn: Mn, majority 0.99 × 3, 0.39 × 2 and minority 0.29 × 2, 0.13 × 3.", "The band gap is direct, at the zone-boundary point k = (0, 0.5, 1). Both edges of the gap belong to the majority spin. Here k is in the reciprocal axes of the conventional cell."]}, "run_times": {"relaxation_and_ground_state": ["r²SCAN+U single point, 8 runs (spin-polarised): from 5 s (8 atoms, 4×4×4 k-mesh) to 12 s (16 atoms, 32 k-points, light settings) on 4 vCPUs, summing to 65 s.", "r²SCAN+U single point (16 atoms, 216 k-points, spin-polarised): 18 s on 16 vCPUs (AMD EPYC).", "r²SCAN+U relaxation, 2 runs (8 atoms, 4×4×4 k-mesh, spin-polarised): 5 s (3 steps) and 9 s (8 steps) on 4 vCPUs (AMD EPYC).", "r²SCAN+U single point (8 atoms, 4×4×4 k-mesh, light settings): 4 s on 4 vCPUs (AMD EPYC 9R45).", "r²SCAN+U single point with band energies (8 atoms, 432 k-points, bands at 91 k-points, spin-polarised): 23 s on 4 vCPUs (Intel Xeon 6975P-C).", "r²SCAN+U single point with band energies (8 atoms, 432 k-points, bands at 22 k-points, spin-polarised): 7 s on 16 vCPUs (AMD EPYC).", "Together these used 14 vCPU-minutes."]}}